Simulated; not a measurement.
{"material": "amorphous Ge₁₅P₁₅Se₃₅Te₃₅", "nominal_atomic_percent": {"Ge": 15.0, "P": 15.0, "Se": 35.0, "Te": 35.0}, "how_its_cells_were_made": "A learned potential (a NEP) cooled 6 melts of about 100 atoms (starting temperature 1200 K) at 0.7 K/ps, under 0.3 GPa, and another, PET-MAD, annealed them. VASP, in r²SCAN+rVV10 without spin, then relaxed each glass's atoms and volume at 0 K. The melts were cooled under a load, which was chosen to bring six trial glasses near their measured densities. So fast a quench leaves more disorder than a real glass has, and the composition may really crystallise or unmix.", "cell": "Number 2 of 6. One cell's values scatter about the glass's.", "atoms_in_the_cell": {"Ge": 15, "P": 16, "Se": 36, "Te": 36}, "structure": {"method": "A learned potential's quench, last relaxed in r²SCAN+rVV10 by our DFT code.", "cubic_cell_side_angstrom": 14.861, "positions_angstrom": {"Ge": [[1.16, 5.7, 5.05], [2.16, 8.61, 3.08], [6.17, 12.34, 12.68], [11.81, 13.8, 1.37], [4.47, 2.71, 13.21], [9.4, 2.82, 5.57], [2.39, 12.17, 3.56], [10.28, 4.07, 12.08], [12.58, 1.67, 14.18], [14.49, 12.41, 9.08], [6.06, 1.57, 5.32], [14.33, 12.56, 6.03], [6.17, 10.42, 7.06], [11.13, 0.77, 10.96], [9.03, 5.94, 4.51]], "P": [[3.35, 12.29, 14.62], [10.12, 3.35, 8.79], [9.06, 6.36, 10.38], [5.03, 11.8, 1.15], [0.67, 4.13, 7.92], [12.65, 6.55, 4.77], [10.88, 5.05, 10.05], [8.39, 9.29, 3.57], [10.39, 10.6, 1.29], [1.7, 10.84, 0.12], [5.16, 2.47, 2.24], [14.54, 7.53, 5.48], [3.86, 4.67, 10.04], [9.92, 7.7, 3.22], [11.0, 3.98, 6.84], [8.25, 9.95, 1.4]], "Se": [[6.52, 13.17, 0.04], [2.47, 8.75, 0.72], [6.33, 8.26, 3.41], [10.31, 8.17, 11.13], [13.32, 14.38, 3.12], [11.45, 8.53, 4.73], [4.05, 11.23, 12.72], [13.72, 14.17, 7.69], [3.05, 2.82, 1.32], [9.34, 1.9, 12.0], [8.46, 8.0, 0.24], [13.56, 6.09, 11.54], [7.43, 0.79, 3.51], [4.24, 2.77, 4.37], [1.81, 12.82, 9.93], [10.19, 13.52, 10.39], [1.36, 14.66, 14.76], [7.22, 3.33, 6.45], [4.14, 6.1, 11.83], [12.97, 11.83, 10.76], [11.99, 2.09, 9.17], [2.84, 6.39, 3.47], [13.13, 0.45, 12.22], [9.65, 3.93, 3.47], [8.41, 5.52, 12.41], [2.41, 5.41, 7.07], [14.48, 10.62, 7.45], [9.91, 12.63, 2.3], [0.67, 11.75, 1.93], [13.77, 5.47, 8.02], [5.24, 3.12, 10.9], [3.57, 10.18, 4.14], [9.75, 5.91, 6.8], [1.58, 13.45, 5.36], [14.76, 8.99, 3.71], [10.67, 0.79, 0.43]], "Te": [[0.56, 3.22, 4.49], [14.05, 7.89, 9.73], [5.11, 14.57, 6.91], [12.14, 4.23, 13.9], [6.52, 4.44, 1.54], [6.01, 8.12, 14.44], [11.41, 8.71, 8.94], [7.04, 12.21, 5.29], [6.35, 8.46, 11.68], [10.58, 11.29, 13.74], [9.47, 0.31, 5.02], [2.85, 10.47, 8.53], [9.39, 11.64, 6.57], [8.34, 9.0, 7.38], [1.5, 3.77, 10.38], [13.18, 6.05, 2.36], [7.95, 14.17, 9.3], [12.35, 12.33, 4.42], [7.97, 10.68, 11.79], [12.97, 3.46, 3.16], [4.34, 8.4, 6.96], [2.75, 0.69, 12.78], [6.3, 14.65, 11.44], [1.96, 0.81, 9.67], [5.26, 11.65, 9.18], [13.04, 12.22, 14.61], [14.34, 9.97, 11.9], [2.81, 1.41, 7.13], [14.71, 1.68, 0.83], [3.24, 4.64, 14.39], [4.33, 13.65, 2.75], [0.32, 7.11, 13.3], [2.33, 7.97, 11.63], [6.2, 7.11, 8.49], [6.75, 2.43, 14.44], [6.41, 5.89, 4.5]]}}, "density": {"method": "The volume that VASP's r²SCAN+rVV10 gave after the learned potential's quench.", "known_error": "It was about 4% under the measured density in 32 chalcogenide glasses and films.", "g_per_cm3": 4.56}, "thermal_conductivity": {"method": "Calculated by the harmonic theory of Allen and Feldman, in r²SCAN+rVV10 without spin, by our plane-wave PAW DFT code. That relaxed the cell's atoms again at its volume, to 0.003 eV/Å, and found its force constants by perturbation theory, at 300 eV and Γ. They were interpolated to 4×4×4 wavevectors, with the long-ranged forces of the Born charges. A mode's diffusivity sums its couplings to the others by the heat flux, and we gave that sum's delta function a Gaussian's standard deviation of 0.35 meV, which is four spacings of the lower half of the modes. The modes have Bose–Einstein statistics, and the structure is frozen at every temperature. Anharmonicity, the long free paths of sound waves, any electrons' heat and a film's interfaces are left out.", "known_error": "It usually reads low, and it failed its check on changes. For about 35 chalcogenide glasses and films at room temperature, it gave a median of about 0.75 of the measured value, and 0.6 to 1.15 for eight in ten. Most bulk selenides read about 0.7, as did Ge₂Sb₂Te₅, the best-measured film, while one laboratory's films and two Te-rich glasses mostly read high. It followed the changes among bulk Ge–Ga–Se glasses, but among like tellurides it did worse than assuming none. Other temperatures are unchecked, and many such glasses soften or crystallise below 600 K.", "at_300_k_w_per_m_k": 0.122, "along_x_y_and_z_at_300_k_w_per_m_k": [0.117, 0.121, 0.129], "by_temperature_w_per_m_k": {"100 K": 0.115, "150 K": 0.119, "200 K": 0.121, "250 K": 0.122, "300 K": 0.122, "400 K": 0.123, "500 K": 0.123, "600 K": 0.123}}, "dielectric_response": {"method": "Perturbation theory in r²SCAN+rVV10 by our DFT code, on one shifted k-point, with the ions' part from the harmonic modes at Γ. One soft mode can dominate that part in a cell.", "known_error": "These weren't checked against measurements, and defect levels in a quenched cell's gap can inflate them. In 99 chalcogenide cells the electronic constant was a median 6% above that of a method in VASP, and the static one 9%. In this cell, the program warned that the k-points may be too few for this response.", "electronic_dielectric_constant": 10.3, "static_dielectric_constant": 18.6, "mean_born_charges_e": {"Ge": 2.35, "P": 0.59, "Se": -1.25, "Te": 0.01}}, "run_times": ["r²SCAN+rVV10 relaxation, perturbation theory with a field and Allen–Feldman sums in our DFT code (103 atoms): 2,748 s on 16 vCPUs (AMD EPYC)."]}